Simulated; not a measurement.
{"guest": "B", "face": "RuAl(110)", "about": "B on the face and between the atoms under it. That bears on whether it gathers at the face of a growing film of RuAl, or is buried in it. The face was cut from the crystal with a = 2.99 Å, with Al and Ru outermost. In r²SCAN+rVV10 a thinner clean slab has a lower magnetic state, which isn't used.", "coverage": "1 B atom in the cell, or 1.3 on each nm²", "method": "Plane-wave PAW DFT in VASP 6.6.1, with its usual datasets at 450 eV. rev-vdW-DF2 made the structures, from the proposals of the learned potential PET-MAD. RPBE, BEEF-vdW and r²SCAN+rVV10 are single points on those, with all lengths scaled to each one's own lattice. The face is an ideal one, in a small cell with no other defect, and energies are electronic unless they say otherwise. The slab is Al36Ru36, 10.6 Å thick with its lowest 24 atoms held, in a cell of 0.76 nm² by 24.1 Å. Its k-mesh is 3×3 for structures and 4×4 shifted for energies, which are extrapolated from a Gaussian smearing of 0.2 eV, and have a dipole correction. The slab's runs have no spin, and each state was tested for a magnet from one start in rev-vdW-DF2. Against rev-vdW-DF2's, lengths are +1.0% in RPBE, +0.6% in BEEF-vdW, -0.4% in r²SCAN+rVV10. A depth is measured from the surface that a ball of radius 4 Å traces as it rolls over the film's nuclei. An atom is on the face where that is negative, shallow down to 2.15 Å, and deep from there to 4.3 Å.", "search": "PET-MAD relaxed 133 starts of the atom, on the face and under it, and found 11 minima that leave the other atoms on their sites. DFT relaxed the lowest few of each zone. A zone's state is the lowest that ended there. Any structure in which whole planes of the film had slid was set aside, even if lower, since these values are for the unfaulted film. PET-MAD then tried 18 bands between near minima, and 48 pushes of the atom. A top is the highest saddle that DFT converged on the lowest route that was found between two states, and was followed down on both sides. A route may begin at any site on the face whose depth is less than −0.8 Å, since moves along the face are taken to be easier. A lower state or route may exist, and a hop this near the face needn't have the bulk's barrier. Last, as a test, each buried state with a film atom over 0.6 Å off its clean site was shaken at random, by about 0.08 Å an atom, and relaxed again. One such shake can miss an unstable state.", "known_errors": ["Our check against measurements, mostly quoted ones, had only lone atoms in pure metals, with no halogen and only two on a lattice site. It added the interstitials' zero-point energies. For the deepest H's energy against the enthalpy of solution in the bulk, in 14 cases (H), rev-vdW-DF2 was off by a mean 0.11 eV (24% of their mean size), and by 21% in the changes between them, which met our mark. The first figure is 42% in RPBE, 52% in BEEF-vdW and 23% in r²SCAN+rVV10. For the face's state against the deepest, beside the enthalpy of segregation, in 15 cases (C, S, Si and H), rev-vdW-DF2 was off by a mean 0.29 eV (23% of their mean size), and by 56% in the changes between them, which missed our mark. The first figure is 25% in RPBE, 25% in BEEF-vdW and 30% in r²SCAN+rVV10. Those on a lattice site were off by 0.70 eV (50%) and 0.75 eV (79%), against measurements that we had marked beforehand as weak.", "For the barriers against measured ones, most of which are of diffusion in the bulk and were set beside the inner hop's, in 15 cases (C, H, N and O), rev-vdW-DF2 was off by a mean 0.24 eV (18% of their mean size), and by 34% in the changes between them, which missed our mark. The first figure is 17% in RPBE, 19% in BEEF-vdW and 19% in r²SCAN+rVV10.", "In random samples, the differences between a case's states and tops moved by a mean 0.01 eV (1% of their mean size) and at most 0.10 eV, in 174 cases, with two more k-points each way in rev-vdW-DF2. Lone atoms' formation energies then moved by a mean 0.01 eV (1% of their mean size) and at most 0.14 eV, in 171 cases. The Bader charges' grid wasn't tested.", "Our DFT code, a second code with its own datasets, differed on the energies between states and tops by a mean 0.02 eV (1% of their mean size) and at most 0.14 eV, in 122 cases, and in r²SCAN+rVV10 by a mean 0.02 eV (1% of their mean size) and at most 0.15 eV, in 122 cases. It didn't repeat the formation energies.", "On lattice sites, a larger slab moved those differences in rev-vdW-DF2 by a mean 0.11 eV (13% of their mean size) and at most 0.53 eV, in 18 cases, and the formation energies by a mean 0.09 eV (5% of their mean size) and at most 0.59 eV, in 20 cases.", "Between the atoms, a larger slab moved those differences in rev-vdW-DF2 by a mean 0.08 eV (4% of their mean size) and at most 0.37 eV, in 9 cases, and the formation energies by a mean 0.05 eV (4% of their mean size) and at most 0.20 eV, in 9 cases.", "With three times the starts, on the same potential, 1 of 119 states and 1 of 15 tops were new or over 0.05 eV lower."], "states": {"on the face": {"formation_energy_eV": {"from": "BH3 less 3/2 H2, in the gas", "rev-vdW-DF2": -1.32, "RPBE": -1.06, "BEEF-vdW": -1.04, "r²SCAN+rVV10": -1.35, "range": "0.31 eV, 26% of their mean size", "signs": "agree"}, "in_rev-vdW-DF2": {"depth_Å": -1.49, "height_over_the_clean_face's_outermost_atoms_Å": 1.2, "nearest_neighbours_Å": {"Ru": [1.95, 1.95]}, "bader_charge_e": -0.17, "largest_move_of_a_film_atom_Å": 0.07, "strain_energy_of_the_film_without_its_guests_on_the_structures_mesh_eV": 0.07, "wavenumbers_cm-1": "265 563 577", "it_and_its_neighbours_Å": "B 0.00 0.00 1.20; Ru -0.52 1.46 0.02; Ru 0.52 -1.46 0.02"}}, "shallow": {"formation_energy_eV": {"from": "BH3 less 3/2 H2, in the gas", "rev-vdW-DF2": -0.85, "RPBE": -0.53, "BEEF-vdW": -0.52, "r²SCAN+rVV10": -0.69, "range": "0.33 eV, 51% of their mean size", "signs": "agree"}, "energy_over_that_on_the_face_eV": {"rev-vdW-DF2": 0.47, "RPBE": 0.54, "BEEF-vdW": 0.51, "r²SCAN+rVV10": 0.66, "range": "0.19 eV, 35% of their mean size", "signs": "agree"}, "in_rev-vdW-DF2": {"depth_Å": 0.84, "height_over_the_clean_face's_outermost_atoms_Å": -0.83, "nearest_neighbours_Å": {"Ru": [2.06, 2.07, 2.09, 2.09], "Al": [2.08, 2.15]}, "bader_charge_e": -0.73, "largest_move_of_a_film_atom_Å": 1.02, "strain_energy_of_the_film_without_its_guests_on_the_structures_mesh_eV": 1.43, "wavenumbers_cm-1": "537 554 672", "it_and_its_neighbours_Å": "B 0.00 0.00 -0.83; Ru 0.62 1.77 0.01; Ru 1.62 -0.99 -0.01; Al 1.39 0.50 -2.30; Ru -0.28 -1.65 -2.08; Ru -1.25 1.11 -2.08; Al -1.19 -0.43 0.91"}}, "deep": {"formation_energy_eV": {"from": "BH3 less 3/2 H2, in the gas", "rev-vdW-DF2": -0.33, "RPBE": -0.12, "BEEF-vdW": -0.11, "r²SCAN+rVV10": -0.25, "range": "0.22 eV, 109% of their mean size", "signs": "agree"}, "energy_over_that_on_the_face_eV": {"rev-vdW-DF2": 1.0, "RPBE": 0.94, "BEEF-vdW": 0.92, "r²SCAN+rVV10": 1.1, "range": "0.18 eV, 18% of their mean size", "signs": "agree"}, "in_rev-vdW-DF2": {"depth_Å": 2.97, "height_over_the_clean_face's_outermost_atoms_Å": -3.11, "nearest_neighbours_Å": {"Al": [1.99, 2.0], "Ru": [2.05, 2.05, 2.06, 2.06]}, "bader_charge_e": -0.87, "largest_move_of_a_film_atom_Å": 0.62, "strain_energy_of_the_film_without_its_guests_on_the_structures_mesh_eV": 1.55, "wavenumbers_cm-1": "584 590 850", "it_and_its_neighbours_Å": "B 0.00 0.00 -3.11; Al 1.34 0.47 -4.51; Al -1.26 -0.45 -1.62; Ru -1.41 1.04 -4.17; Ru -0.43 -1.70 -4.17; Ru 0.49 1.72 -2.08; Ru 1.47 -1.02 -2.09"}}}, "barriers": {"rates": "By transition-state theory for one atom, at kT/h over the highest in free energy of the top and the two states, with no tunnelling or count of equivalent paths. Only that atom vibrates, harmonically and as in rev-vdW-DF2, with modes under 50 cm⁻¹ raised to that. At a top it has the two modes across its own motion.", "°C": [200, 300, 400], "from the face to the shallow state": {"route": "PET-MAD's route has 1 saddle. DFT tried the tops of 2 routes.", "inward": {"barrier_eV": {"rev-vdW-DF2": 0.79, "RPBE": 0.84, "BEEF-vdW": 0.81, "r²SCAN+rVV10": 0.96, "range": "0.17 eV, 20% of their mean size"}, "rev-vdW-DF2_zero_point_change_to_the_top_eV": -0.01, "rev-vdW-DF2_prefactor_at_300_°C_per_s": "5.3e+12", "log10_rate_constant_per_s": {"rev-vdW-DF2": [4.3, 5.8, 6.8], "RPBE": [3.8, 5.4, 6.5], "BEEF-vdW": [4.2, 5.7, 6.7], "r²SCAN+rVV10": [2.5, 4.3, 5.6], "range": [1.8, 1.5, 1.2]}}, "outward": {"barrier_eV": {"rev-vdW-DF2": 0.32, "RPBE": 0.31, "BEEF-vdW": 0.29, "r²SCAN+rVV10": 0.3, "range": "0.03 eV, 10% of their mean size"}, "rev-vdW-DF2_zero_point_change_to_the_top_eV": -0.03, "rev-vdW-DF2_prefactor_at_300_°C_per_s": "8.5e+12", "log10_rate_constant_per_s": {"rev-vdW-DF2": [9.8, 10.3, 10.8], "RPBE": [9.9, 10.5, 10.9], "BEEF-vdW": [10.1, 10.6, 11.0], "r²SCAN+rVV10": [10.0, 10.5, 10.9], "range": [0.3, 0.3, 0.2]}}, "top_in_rev-vdW-DF2": {"depth_Å": 0.36, "height_over_the_clean_face's_outermost_atoms_Å": -0.36, "nearest_neighbours_Å": {"Ru": [1.99, 2.03, 2.06], "Al": [2.09, 2.23]}, "bader_charge_e": -0.59, "largest_move_of_a_film_atom_Å": 1.2, "strain_energy_of_the_film_without_its_guests_on_the_structures_mesh_eV": 1.74, "wavenumbers_cm-1": "579 705", "it_and_its_neighbours_Å": "B 0.00 0.00 -0.36; Ru 0.13 -0.61 -2.24; Ru 2.00 0.15 -0.03; Ru -1.75 -1.04 -0.02; Al -0.74 1.45 0.96; Al 0.64 -2.10 0.03"}, "minima_on_its_two_sides_in_rev-vdW-DF2": {"outer": {"is": "on the face", "depth_Å": -0.2, "eV_against_the_top_on_the_structures_mesh": -0.08}, "inner": {"is": "shallow", "depth_Å": 1.08, "eV_against_the_top_on_the_structures_mesh": -0.31}}}, "from the shallow state to the deep state": {"route": "PET-MAD's route has 2 saddles, of which DFT tried the highest 2.", "inward": {"barrier_eV": {"rev-vdW-DF2": 1.48, "RPBE": 1.35, "BEEF-vdW": 1.33, "r²SCAN+rVV10": 1.45, "range": "0.15 eV, 11% of their mean size"}, "rev-vdW-DF2_zero_point_change_to_the_top_eV": -0.03, "rev-vdW-DF2_prefactor_at_300_°C_per_s": "8.8e+12", "log10_rate_constant_per_s": {"rev-vdW-DF2": [-2.6, 0.1, 2.1], "RPBE": [-1.2, 1.3, 3.1], "BEEF-vdW": [-0.9, 1.5, 3.2], "r²SCAN+rVV10": [-2.3, 0.4, 2.3], "range": [1.7, 1.4, 1.1]}}, "outward": {"barrier_eV": {"rev-vdW-DF2": 0.96, "RPBE": 0.94, "BEEF-vdW": 0.91, "r²SCAN+rVV10": 1.02, "range": "0.11 eV, 11% of their mean size"}, "rev-vdW-DF2_zero_point_change_to_the_top_eV": -0.04, "rev-vdW-DF2_prefactor_at_300_°C_per_s": "1.0e+13", "log10_rate_constant_per_s": {"rev-vdW-DF2": [3.2, 5.0, 6.2], "RPBE": [3.4, 5.1, 6.3], "BEEF-vdW": [3.7, 5.3, 6.5], "r²SCAN+rVV10": [2.6, 4.4, 5.7], "range": [1.1, 0.9, 0.8]}}, "top_in_rev-vdW-DF2": {"depth_Å": 2.65, "height_over_the_clean_face's_outermost_atoms_Å": -2.77, "nearest_neighbours_Å": {"Ru": [1.89, 2.11, 2.13], "Al": [1.97, 2.27]}, "bader_charge_e": -0.49, "largest_move_of_a_film_atom_Å": 0.92, "strain_energy_of_the_film_without_its_guests_on_the_structures_mesh_eV": 2.28, "wavenumbers_cm-1": "467 891", "it_and_its_neighbours_Å": "B 0.00 0.00 -2.77; Ru 0.24 -0.74 -4.49; Al -0.50 1.37 -1.45; Ru 2.00 0.18 -2.11; Ru -1.70 -1.10 -2.11; Al 0.71 -2.06 -2.13"}, "minima_on_its_two_sides_in_rev-vdW-DF2": {"outer": {"is": "shallow", "depth_Å": 1.91, "eV_against_the_top_on_the_structures_mesh": -0.92}, "inner": {"is": "deep", "depth_Å": 2.98, "eV_against_the_top_on_the_structures_mesh": -0.99}}}}, "run_times": ["rev-vdW-DF2 single points on a crystal at several volumes in VASP (2 atoms): 379 s on 16 vCPUs (AMD EPYC).", "RPBE single points on a crystal at several volumes in VASP (2 atoms): 29 s on 16 vCPUs (AMD EPYC).", "BEEF-vdW single points on a crystal at several volumes in VASP (2 atoms): 378 s on 16 vCPUs (AMD EPYC).", "r²SCAN+rVV10 single points on a crystal at several volumes in VASP (2 atoms): 96 s on 16 vCPUs (AMD EPYC).", "a search with the learned potential PET-MAD, 6 runs (72 to 73 atoms): 23 to 1,637 s each on 16 vCPUs (AMD EPYC, Intel Xeon).", "rev-vdW-DF2 relaxation of a slab in VASP, with the learned potential PET-MAD choosing the steps, 11 runs (72 to 73 atoms): 465 to 1,402 s each on 16 vCPUs (AMD EPYC, Intel Xeon).", "rev-vdW-DF2 single point on a slab in VASP, with Bader's charges by critic2, 6 runs (72 to 73 atoms): 677 to 986 s each on 16 vCPUs (AMD EPYC, Intel Xeon).", "RPBE, BEEF-vdW and r²SCAN+rVV10 single points on a slab in VASP, 6 runs (72 to 73 atoms): 2,503 to 7,846 s each on 16 vCPUs (AMD EPYC, Intel Xeon).", "rev-vdW-DF2 test for spin in VASP (72 atoms): 2,730 s on 16 vCPUs (Intel Xeon).", "rev-vdW-DF2 test for spin, force constants of a guest, and single point without it in VASP, 5 runs (73 atoms): 2,880 to 4,576 s each on 16 vCPUs (AMD EPYC).", "rev-vdW-DF2 search for a saddle in VASP, with the learned potential PET-MAD choosing the steps, 4 runs (73 atoms): 1,574 to 2,932 s each on 16 vCPUs (AMD EPYC, Intel Xeon).", "rev-vdW-DF2 relaxations from a saddle's two sides in VASP, with the learned potential PET-MAD choosing the steps, 2 runs (73 atoms): 2,796 to 4,455 s each on 16 vCPUs (AMD EPYC, Intel Xeon).", "rev-vdW-DF2 band between two minima in VASP, with the learned potential PET-MAD choosing the steps, 3 runs (73 atoms): 7,973 to 27,108 s each on 32 vCPUs (AMD EPYC, Intel Xeon).", "rev-vdW-DF2 relaxation of a molecule, and its single points in four functionals, in VASP, 2 runs (2 to 4 atoms): 132 to 462 s each on 16 vCPUs (AMD EPYC)."]}